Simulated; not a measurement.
{"formula": "Zr3N4", "space_group": "I-43d", "property": "relaxed structure and ground state", "method": {"name": "r²SCAN+D4", "program": "dft", "in_general": "The crystal is relaxed with density functional theory in a plane-wave PAW code, using r²SCAN+D4, with spin. That is r²SCAN, a meta-GGA functional, with the D4 correction for dispersion forces. DFT starts from a learned potential's guess (PET-MAD or PET-OMat) where that lies near the starting structure, and from the starting structure too where the guess goes far. A few collinear magnetic orders are tried wherever a moment survives, and the relaxation keeps the starting symmetry unless such an order lowers it. All this is at 0 K, for perfectly ordered crystals, without zero-point energy, spin–orbit coupling or a Hubbard U. D4 adds an attraction between pairs of atoms, whose strength goes by their elements, their numbers of neighbours and their estimated charges, and a term for triples. For many elements the pairs' strength can change abruptly with the number of neighbours, which put steps of up to 40 meV per atom in the energies of their measured crystals as we scaled the cells. Such steps turned up with Be, Na, Mg, K, Ca, Cr, Mn, Fe, Co, Ni, Rb, Sr, Tc, Ru, Pd, In, Sn, Cs, Ba, Eu, Re, Os, Tl and Pb, though seldom with some of them. Smaller ones, of up to about 7 meV per atom, also turned up with some of the other elements, most often Mo and W."}, "values": {"volume_Å3_per_atom": 11.02, "density_g_per_cm3": 7.1, "formation_energy_eV_per_atom": -1.824, "band_gap_eV": 1.0, "least_direct_gap_eV": 1.0, "magnetic_order": "none"}, "structure": {"cell": {"a": 6.757}, "sites": [["Zr", "12a", 0.375, 0, 0.25], ["N", "16c", 0.0655, 0.0655, 0.0655]], "relaxed_in": "r²SCAN+D4", "starting_structure": "a measured one from the Crystallography Open Database", "before_relaxation": {"space_group": "I-43d", "cell": {"a": 6.74}, "sites": [["Zr", "12a", 0.375, 0, 0.25], ["N", "16c", 0.063, 0.063, 0.063]]}}, "measured": ["Measured at an unlisted temperature: a = 6.740 Å (Zerr et al., Nature Materials, 2003; COD 1533301). That crystal was made under high pressure. The relaxed volume is 0.8% larger. In the measured cell, the relaxed fractional coordinates put every atom within 0.03 Å of its measured place."], "notes_on_the_results": {"notes": ["Relaxed Zr₃N₄: space group I-43d, 14 atoms in the primitive cell, 11.02 Å³ per atom, 7.10 g/cm³", "Neighbours: Zr has 8 N (4 at 2.21 and 4 at 2.47 Å) and 12 Zr (8 at 3.16 and 4 at 3.78 Å). N has 6 Zr (3 at 2.21 and 3 at 2.47 Å).", "Formation energy: −1.824 eV per atom, from ω-Zr (space group P6/mmm; r²SCAN+D4 puts this form 13 meV per atom lower than hcp Zr) and N₂ molecules.", "Magnetism: no moments survive from a start with parallel spins.", "Band gap (r²SCAN+D4): 1.00 eV, direct, at Γ."]}, "run_times": {"this_calculation": ["r²SCAN+D4 single point, 2 runs (14 atoms): 6 s (4×4×4 k-mesh, spin-polarised) and 7 s (7×7×7 k-mesh) on 4 vCPUs (AMD EPYC).", "r²SCAN+D4 relaxation (14 atoms, 4×4×4 k-mesh, 5 steps): 8 s on 4 vCPUs (AMD EPYC).", "r²SCAN+D4 single point with band energies, 2 runs (14 atoms, 4×4×4 k-mesh): 6 s (bands at 2 k-points) and 7 s (bands at 32 k-points) on 4 vCPUs (AMD EPYC).", "Together these used 2.3 vCPU-minutes."]}}